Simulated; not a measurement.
{"formula": "Be", "space_group": "P6_3/mmc", "property": "relaxed structure and ground state", "method": {"name": "optB88-vdW", "program": "VASP 6.6.1", "in_general": "The crystal is relaxed with density functional theory in VASP, a plane-wave PAW code, using optB88-vdW, a nonlocal van der Waals functional, with spin. DFT starts from a learned potential's guess (PET-MAD or PET-OMat) where that lies near the starting structure, and from the starting structure too where the guess goes far. A few collinear magnetic orders are tried wherever a moment survives, and the relaxation keeps the starting symmetry unless such an order lowers it. All this is at 0 K, for perfectly ordered crystals, without zero-point energy, spin–orbit coupling or a Hubbard U. VASP gives the energies, forces and stresses, and our own optimiser moves the atoms and the cell, with the stress corrected for the finite cutoff."}, "values": {"volume_Å3_per_atom": 7.85, "density_g_per_cm3": 1.91, "formation_energy_eV_per_atom": 0.0, "band_gap_eV": 0.0, "magnetic_order": "none"}, "structure": {"cell": {"a": 2.262, "c": 3.544}, "sites": [["Be", "2c", "1/3", "2/3", 0.25]], "relaxed_in": "optB88-vdW", "starting_structure": "a measured one from the Crystallography Open Database", "before_relaxation": {"space_group": "P6_3/mmc", "cell": {"a": 2.285, "c": 3.584}, "sites": [["Be", "2c", "1/3", "2/3", 0.25]]}}, "measured": ["Measured at an unlisted temperature: a = 2.285 Å and c = 3.584 Å (Acta Crystallographica, Section B 40, 169, 1984; COD 9017314). The relaxed volume is 3.1% smaller."], "notes_on_the_results": {"notes": ["Relaxed Be: space group P6_3/mmc, 2 atoms in the primitive cell, 7.85 Å³ per atom, 1.91 g/cm³", "Neighbours: Be has 12 Be (6 at 2.20 and 6 at 2.26 Å) [anticuboctahedron].", "Formation energy: 0.000 eV per atom, from hcp Be (space group P6_3/mmc).", "Magnetism: no moments survive from a start with parallel spins.", "Band gap (optB88-vdW): none, so it is a metal. Its electrons could fill whole bands, but these overlap the next by at least 1.93 eV. The density of states at the Fermi level, averaged over about 0.1 eV, is 0.06 per eV per atom."]}, "run_times": {"this_calculation": ["VASP, optB88-vdW single point (2 atoms, 320 k-points, spin-polarised, light settings): 6 s on 16 vCPUs (Intel Xeon).", "The learned potential PET-OMat, finite-difference Hessian to precondition DFT's relaxation, 2 runs (2 atoms): 8 s each on 4 vCPUs (Intel Xeon).", "VASP, optB88-vdW relaxation, 2 runs (2 atoms): 18 s (3,179 k-points, 4 steps) and 24 s (7,935 k-points, 3 steps) on 16 vCPUs (AMD EPYC).", "VASP, optB88-vdW single point with band energies (2 atoms, 3,179 k-points, bands at 472 k-points): 13 s on 16 vCPUs (Intel Xeon).", "Together these used 17 vCPU-minutes."]}}